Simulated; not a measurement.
{"formula": "Sm3Os", "space_group": "Pnma", "property": "surface energy and work function", "of": {"face": "(0 0 1)", "termination": "2 Sm, with Sm at 0.24 Å beneath it as cut"}, "method": {"name": "r²SCAN on a slab", "program": "our DFT code", "known_error": "In our r²SCAN tests, work functions were 0.2 eV too low on average and up to 0.7 (37 faces of 16 crystals), and five elements' mean surface energies within 21% of measurement; compounds' are untested."}, "notes": ["The surface stress is rough: in our test on one face of a metal, it went from 0.8 to 1.9 N/m with the mesh and the thickness.", "The cut breaks 23.0 Sm–Sm (3.60 to 3.85 Å) and 8.6 Sm–Os (2.88 to 3.01 Å) bonds per nm², for the two new faces together.", "The slab is bare and stoichiometric. A learned potential (PET-OMat) chose its cut and starting positions, from which r²SCAN relaxed it. A reconstruction may have been missed, and no other thickness was tried.", "The values leave out spin–orbit coupling.", "The remaining notes are on the crystal's structure and ground state.", "Sm is calculated as trivalent, with its 4f electrons held in the core, so their moment and levels are left out. Its PAW file is pslibrary's, regenerated with an added f projector that was set by agreement with VASP.", "The ground state's values with spin–orbit coupling are our DFT code's without it, plus the changes that VASP finds in r²SCAN, since our DFT code can't add it with our PAW files that hold 4f electrons in the core."], "values": {"surface_energy_J_per_m2": 1.19, "work_function_eV": 2.73, "tensile_surface_stress_averaged_over_directions_N_per_m": 1.3, "outer_atoms_move_out_from_slab_middle_A": {"Sm": -0.04}}, "structure": {"cell": {"a": 7.435, "b": 9.354, "c": 6.502}, "sites": [["Sm", "4c", 0.0456, 0.25, 0.1345], ["Sm", "8d", 0.1735, 0.0657, 0.6718], ["Os", "4c", 0.3875, 0.25, 0.9611]], "relaxed_in": "r²SCAN", "starting_structure": "a calculated one from the Materials Project", "slab": {"atoms": 32, "thickness_A": 13.0, "surface_cell": {"a": 7.43, "b": 9.35, "gamma": 90.0}}}, "ground_state": {"method": "r²SCAN", "program": "our DFT code", "energy_above_hull_meV_per_atom": 0, "magnetic_order_without_4f_moments": "none"}, "notes_on_the_results": {"notes": ["Another cut of this face gives 1.2 J/m²."]}, "run_times": {"this_property": ["The learned potential PET-OMat, first guess at the structure, which DFT may not use (16 atoms): 8 s on 4 vCPUs (AMD EPYC).", "The learned potential PET-OMat, screening and relaxations of candidate slabs, 3 runs (at most 112 atoms): from 44 s (1 face) to 2.8 min (14 faces) on 16 vCPUs, summing to 4.8 min.", "Our DFT code, r²SCAN relaxation in a fixed cell, 4 runs (32 atoms, cell with vacuum): from 59 s (30 k-points, 5 steps) to 84 s (20 k-points, 6 steps) on 16 vCPUs, summing to 4.8 min.", "Our DFT code, r²SCAN single point, 7 runs: from 24 s (16 atoms, 480 k-points) to 2.9 min (32 atoms, 72 k-points, cell with vacuum) on 16 vCPUs, summing to 8.9 min.", "Together these used 4.9 vCPU-hours.", "These runs were for 4 cuts of its faces together."]}}